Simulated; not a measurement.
{"material": "amorphous Sr₀.₇Tb₀.₃O₁.₁₅ on 4H-SiC", "family": "amorphous insulators on GaN and silicon carbide", "design": {"channel": "4H-SiC", "host": "Sr", "guest": "Tb", "share": 0.3, "nitrogen": 0}, "what": "one cell of amorphous Sr₀.₇Tb₀.₃O₁.₁₅", "formula": "Sr32Tb14O53", "method": "Quenched from the melt with the learned potential PET-MAD, which also gave the vibrations, and relaxed with its cell in r²SCAN (our DFT code). The gap with vibrations is from one snapshot, so its difference from the gap at rest is noisy. A gap is at Γ. It passes over one filled level for every 20 anions, and up to as many empty ones that are spread over fewer than ten atoms. Our DFT code is version 0.2.0, and VASP is version 6.6.1, in our patched build r10. PET-MAD gives forces in two ways, as the gradient of its energy and by a quicker direct prediction, which needn't agree with it. This cell was quenched with the gradient, and the glasses in the method's own check against measurements with the direct forces. The optical permittivity is from r²SCAN in VASP.", "check_against_measurements": {"summary": "Barriers for holes were compared with 18 photoemission values from three groups, mostly of simple oxides on GaN. A change of insulator within one group's values was 0.63 eV off, against 1.03 eV for predicting no change, but among the metal oxides alone it was hardly better than predicting no change. Barriers for electrons failed the same check (1.6 eV off, no better than no change), and oxynitrides, the interface's own dipole and the other properties are unchecked.", "properties": {"barrier for holes": {"bar": "missed, with an error in a change of 0.63 eV, where 0.5 was allowed and predicting no change gives 1.03", "least_change_taken_as_resolved": "0.65 eV"}}, "failed": {"barrier for electrons": "an error in a change of 1.63 eV, against a bar of 0.50 and 1.60 for predicting no change"}}, "known_limit": "Against 12 measured cases on GaN and SiC, ten of this method's conduction edges were within about 0.8 eV, as often high as low. MgO's was about 3 eV too low, and that of an oxide of Al and Ti 1.5 eV too high. So a change in the barrier for electrons between insulators was no better than predicting none. Where our DFT code holds a lanthanide's 4f shell in the core, it uses pslibrary's PAW files with an added f projector. That projector was set by agreement with VASP, so a repeat in VASP isn't wholly independent.", "caveats": ["The learned potential treated Tb as Y. DFT has Tb with its 4f shell in the core, so the edges leave out any 4f levels.", "By our own rule, a cell is partly crystallised if its cations' strongest Bragg peak is over half a perfect crystal's. Glassy ones have 0.15 to 0.4 of it, and some lie between.", "The hybrid's gaps of these glasses can miss those of real films by about 2 eV either way. Silica's is 9.9 eV against a measured 8.9 (Afanas'ev and Stesmans, 2000), and MgO's barriers on GaN are 2.3 eV for holes and 0.1 for electrons, against a measured 1.2 and 2.8 (Supardan and colleagues, 2019)."], "quench_ps": 13.8, "partly_crystallised": false, "density_g_cm3": 5.431, "optical_permittivity_zz": 3.492, "gap_ev": {"r2scan": 3.163, "hse06": 4.094, "dielectric_dependent_pbe0": 5.131, "dielectric_dependent_pbe0_with_vibrations": 4.98}, "cations": {"Sr": {"anions_around": 5.156, "median_bond_angstrom": 2.498}, "Tb": {"anions_around": 5.5, "median_bond_angstrom": 2.289}}, "largest_force_left_ev_angstrom": 0.026, "structure_from_learned_potential": {"lattice_angstrom": [[12.248, 0.0, 0.0], [0.0, 12.248, 0.0], [0.0, 0.0, 12.248]], "sites_fractional": [["O", 0.9204, 0.5728, 0.0201], ["Sr", 0.7104, 0.6721, 0.7943], ["Sr", 0.4298, 0.7942, 0.8063], ["O", 0.8943, 0.3875, 0.6423], ["O", 0.8893, 0.648, 0.7048], ["Tb", 0.2052, 0.8662, 0.9936], ["O", 0.6162, 0.6009, 0.9741], ["Sr", 0.5531, 0.1492, 0.3902], ["Tb", 0.0069, 0.5316, 0.6448], ["O", 0.6038, 0.0876, 0.0516], ["Sr", 0.2511, 0.1467, 0.1999], ["O", 0.3909, 0.8164, 0.6215], ["Tb", 0.3651, 0.9586, 0.5023], ["O", 0.7946, 0.7583, 0.9418], ["O", 0.6885, 0.3878, 0.4323], ["Sr", 0.9325, 0.1937, 0.25], ["O", 0.4179, 0.3958, 0.0323], ["O", 0.1434, 0.8001, 0.1632], ["Sr", 0.087, 0.7304, 0.3508], ["O", 0.0116, 0.5818, 0.4642], ["Tb", 0.5072, 0.4778, 0.8958], ["Sr", 0.0072, 0.3969, 0.9688], ["O", 0.0912, 0.1094, 0.3188], ["O", 0.1585, 0.022, 0.0731], ["Sr", 0.0902, 0.627, 0.0945], ["O", 0.2137, 0.6135, 0.6688], ["Tb", 0.758, 0.6356, 0.0745], ["O", 0.4464, 0.5448, 0.4901], ["Sr", 0.0563, 0.2834, 0.6903], ["Tb", 0.6639, 0.0292, 0.7217], ["Sr", 0.2455, 0.2092, 0.4453], ["Sr", 0.7471, 0.3439, 0.783], ["O", 0.5531, 0.282, 0.2424], ["O", 0.1238, 0.229, 0.876], ["O", 0.1494, 0.3704, 0.5324], ["O", 0.2598, 0.3458, 0.2825], ["O", 0.1629, 0.5589, 0.2622], ["Sr", 0.5819, 0.6683, 0.3164], ["O", 0.3698, 0.0592, 0.3453], ["O", 0.985, 0.1095, 0.6386], ["O", 0.2437, 0.062, 0.5769], ["Sr", 0.8703, 0.7712, 0.54], ["Sr", 0.4558, 0.4051, 0.3569], ["O", 0.623, 0.4915, 0.758], ["Tb", 0.2917, 0.2876, 0.9204], ["Sr", 0.4735, 0.2035, 0.6639], ["Sr", 0.7323, 0.3572, 0.2429], ["O", 0.4175, 0.2864, 0.5028], ["Sr", 0.8281, 0.5314, 0.4012], ["Sr", 0.2043, 0.0684, 0.7667], ["O", 0.6969, 0.6746, 0.4908], ["Sr", 0.3379, 0.8733, 0.253], ["O", 0.29, 0.9149, 0.843], ["O", 0.7624, 0.1358, 0.3499], ["Sr", 0.4334, 0.0241, 0.9494], ["Tb", 0.5194, 0.2508, 0.0771], ["O", 0.3822, 0.8464, 0.0542], ["O", 0.8012, 0.0675, 0.8533], ["O", 0.6352, 0.7709, 0.1431], ["O", 0.4716, 0.8209, 0.3933], ["Sr", 0.9653, 0.7187, 0.8726], ["Sr", 0.3176, 0.4437, 0.6082], ["O", 0.1571, 0.7065, 0.9151], ["Sr", 0.3271, 0.6914, 0.4934], ["O", 0.3533, 0.4165, 0.8013], ["Sr", 0.6167, 0.5064, 0.5656], ["O", 0.2232, 0.8508, 0.4262], ["Sr", 0.0705, 0.9939, 0.4846], ["Sr", 0.1797, 0.8061, 0.7067], ["Tb", 0.7596, 0.1577, 0.0033], ["Sr", 0.0287, 0.9493, 0.2032], ["Sr", 0.6984, 0.9084, 0.0018], ["Sr", 0.0117, 0.0934, 0.9705], ["O", 0.9015, 0.2514, 0.0581], ["O", 0.5786, 0.917, 0.834], ["O", 0.9287, 0.8626, 0.3576], ["Tb", 0.4807, 0.6947, 0.0632], ["Sr", 0.8073, 0.2484, 0.5169], ["O", 0.9352, 0.3706, 0.3328], ["O", 0.0175, 0.8643, 0.6242], ["Sr", 0.7658, 0.954, 0.28], ["O", 0.1909, 0.4642, 0.0146], ["O", 0.3607, 0.1794, 0.0482], ["O", 0.4004, 0.625, 0.909], ["O", 0.6548, 0.3062, 0.9629], ["Sr", 0.5839, 0.8298, 0.5521], ["Tb", 0.9264, 0.9746, 0.7292], ["O", 0.674, 0.2049, 0.6708], ["O", 0.3661, 0.1649, 0.8178], ["O", 0.0461, 0.9295, 0.8575], ["Tb", 0.2306, 0.5552, 0.8477], ["O", 0.0761, 0.468, 0.7959], ["O", 0.5306, 0.0263, 0.5737], ["Tb", 0.095, 0.4364, 0.3732], ["Tb", 0.298, 0.4703, 0.1571], ["O", 0.853, 0.02, 0.117], ["O", 0.4239, 0.5967, 0.1991], ["O", 0.7664, 0.9083, 0.648], ["O", 0.7324, 0.5535, 0.2325]]}, "structure_after_r2scan": {"lattice_angstrom": [[12.026, -0.468, -0.188], [-0.468, 12.365, -0.079], [-0.188, -0.079, 12.105]], "sites_fractional": [["O", 0.9052, 0.5461, 0.0241], ["Sr", 0.6856, 0.7222, 0.8095], ["Sr", 0.4167, 0.7833, 0.7771], ["O", 0.9054, 0.3515, 0.6083], ["O", 0.8685, 0.5917, 0.6771], ["Tb", 0.1828, 0.8615, 0.9798], ["O", 0.6228, 0.6259, 0.983], ["Sr", 0.5572, 0.0876, 0.3136], ["Tb", 0.0259, 0.5066, 0.6256], ["O", 0.6118, 0.1152, 0.0045], ["Sr", 0.2388, 0.1671, 0.2065], ["O", 0.4226, 0.7898, 0.5779], ["Tb", 0.3635, 0.9657, 0.4989], ["O", 0.8291, 0.7731, 0.9367], ["O", 0.6663, 0.4297, 0.5124], ["Sr", 0.8827, 0.1703, 0.2667], ["O", 0.4305, 0.4058, 0.055], ["O", 0.1323, 0.7927, 0.1664], ["Sr", 0.0816, 0.7194, 0.3531], ["O", 0.0021, 0.5663, 0.4536], ["Tb", 0.5141, 0.4929, 0.9028], ["Sr", 0.0227, 0.3778, 0.9748], ["O", 0.0669, 0.1168, 0.3345], ["O", 0.1681, 0.013, 0.0928], ["Sr", 0.0898, 0.6151, 0.1054], ["O", 0.1998, 0.6052, 0.6807], ["Tb", 0.7736, 0.6648, 0.0745], ["O", 0.451, 0.5431, 0.4302], ["Sr", 0.0582, 0.2716, 0.7014], ["Tb", 0.647, 0.0031, 0.7559], ["Sr", 0.2393, 0.2121, 0.462], ["Sr", 0.7437, 0.4222, 0.6974], ["O", 0.6141, 0.2739, 0.2463], ["O", 0.1236, 0.2269, 0.8965], ["O", 0.1447, 0.3832, 0.5405], ["O", 0.2532, 0.3498, 0.2899], ["O", 0.1856, 0.5676, 0.2799], ["Sr", 0.6005, 0.6394, 0.2888], ["O", 0.3546, 0.0865, 0.3538], ["O", 0.9672, 0.0894, 0.6551], ["O", 0.2334, 0.0519, 0.5801], ["Sr", 0.8716, 0.7354, 0.5384], ["Sr", 0.5084, 0.3635, 0.3994], ["O", 0.5922, 0.5449, 0.7474], ["Tb", 0.2996, 0.2885, 0.9356], ["Sr", 0.4807, 0.2085, 0.6848], ["Sr", 0.7971, 0.4027, 0.1286], ["O", 0.4, 0.3025, 0.5451], ["Sr", 0.8245, 0.4693, 0.4012], ["Sr", 0.1952, 0.0576, 0.7726], ["O", 0.6916, 0.7285, 0.4451], ["Sr", 0.3074, 0.9067, 0.2294], ["O", 0.2793, 0.8974, 0.8206], ["O", 0.7389, 0.0636, 0.3999], ["Sr", 0.4254, 0.0268, 0.9539], ["Tb", 0.5383, 0.2691, 0.0827], ["O", 0.3699, 0.8639, 0.0524], ["O", 0.8055, 0.0431, 0.8654], ["O", 0.6597, 0.7867, 0.15], ["O", 0.4753, 0.8962, 0.3576], ["Sr", 0.9562, 0.6497, 0.8546], ["Sr", 0.3287, 0.4649, 0.6078], ["O", 0.1391, 0.6889, 0.93], ["Sr", 0.3612, 0.7023, 0.3922], ["O", 0.3465, 0.4194, 0.8143], ["Sr", 0.5917, 0.5956, 0.5603], ["O", 0.2229, 0.8435, 0.4361], ["Sr", 0.0493, 0.9888, 0.4975], ["Sr", 0.1916, 0.794, 0.6463], ["Tb", 0.7377, 0.2071, 0.915], ["Sr", 0.0345, 0.9456, 0.2241], ["Sr", 0.7279, 0.9374, 0.0202], ["Sr", 0.9982, 0.0889, 0.9956], ["O", 0.8779, 0.2471, 0.032], ["O", 0.5731, 0.882, 0.8687], ["O", 0.9432, 0.8461, 0.3784], ["Tb", 0.4843, 0.7334, 0.0536], ["Sr", 0.8035, 0.1734, 0.5703], ["O", 0.9412, 0.3683, 0.2825], ["O", 0.0087, 0.8452, 0.641], ["Sr", 0.7687, 0.8898, 0.3054], ["O", 0.2009, 0.4653, 0.0314], ["O", 0.3767, 0.1804, 0.0696], ["O", 0.4012, 0.6375, 0.9102], ["O", 0.646, 0.3561, 0.9556], ["Sr", 0.6034, 0.8789, 0.5138], ["Tb", 0.9185, 0.9456, 0.7548], ["O", 0.6863, 0.1974, 0.7329], ["O", 0.3614, 0.166, 0.8308], ["O", 0.0519, 0.947, 0.8796], ["Tb", 0.2293, 0.5537, 0.8596], ["O", 0.0575, 0.4592, 0.8039], ["O", 0.5207, 0.0258, 0.6163], ["Tb", 0.1029, 0.4276, 0.3622], ["Tb", 0.3169, 0.4828, 0.1768], ["O", 0.8647, 0.0026, 0.1572], ["O", 0.419, 0.6439, 0.1921], ["O", 0.7419, 0.8826, 0.6783], ["O", 0.7584, 0.5615, 0.229]]}, "run_times": ["r²SCAN and HSE06 on the channel's crystal in our DFT code (8 atoms): 8 s on 16 vCPUs (Intel Xeon).", "melt and quench of the insulator on the channel with PET-MAD, 10 runs (266 atoms): 1,150 to 1,817 s each on 16 vCPUs (AMD EPYC).", "r²SCAN relaxation of the stack in our DFT code, 10 runs (362 atoms): 271 to 878 s each on 16 vCPUs (Intel Xeon).", "melt, quench and vibrations of the glass with PET-MAD, on its energy's gradient, 6 runs (99 atoms): 2,943 to 3,031 s each on 4 vCPUs (AMD EPYC).", "r²SCAN relaxation of the glass in our DFT code, 6 runs (99 atoms): 138 to 804 s each on 16 vCPUs (AMD EPYC, Intel Xeon).", "levels of the glass in our DFT code, once with HSE06 and twice with dielectric-dependent PBE0, 6 runs (99 atoms): 271 to 1,131 s each on 16 vCPUs (AMD EPYC, Intel Xeon)."]}